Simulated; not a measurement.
{"subject": "A step of wet etching: the Si–H bond of Si–H on the dimer of a nine-atom cage cut from Si(100) and capped with H, attacked in water by F⁻, with 3 further water molecules", "context": "The cluster is a free molecule that stands for one site of silicon, with no lattice to hold it. The etchant is met in ammonium fluoride and buffered HF. Clusters and etchants are crossed systematically, so this needn't be a workable etch, and one step's rate isn't a film's etch rate.", "cluster_smiles": "[SiH2]1[SiH]2[SiH2][SiH]3[SiH2][SiH]1[SiH2][Si:1]3([H:2])[SiH2]2", "etchant_smiles": "[F-:3]", "numbered_atoms": "1 is the centre, 2 leaves it, and 3 or an atom like it attacks. Protons on N, O, S and halogens are free to move, so the names are of the starting forms.", "total_charge": -1, "method": {"search": "A learned potential (OrbMol-v2), with a correction for the solvent that we fitted to DFT, searched at random for the complexes, intermediates and saddles, with protons passing directly or by way of the other molecules. It kept only paths on which the named etchant breaks the named bond, though a water may bind the centre too, and which leave the cluster's other bonds whole. So an attack by another of the molecules, on another bond or on a capping group may be faster. Most of that search ran on a quicker network that we taught to copy the potential, which then refined the lowest. All structures are closed shells, so no path by way of radicals, or of the solid's own electrons and holes, was searched.", "structures_and_vibrations": "B3LYP-D4 in PySCF, in a C-PCM continuum of water with SMD's radii (but at least 2 Å for metals), then converged the lowest candidates, followed each saddle downhill to both its ends by relaxations in short steps, and gave the vibrations, by differences of its forces. Its basis is def2-SVP on H to F, and def2-TZVP on heavier atoms without the main groups' f functions, with diffuse functions on N, chalcogens and halogens. Every structure, vibration and energy here is from DFT or beyond. ", "energies": "Final energies are single points by PySCF, in the def2-TZVPD basis with density fitting, in SMD's continuum of water at 25 °C, with SMD18's radii for Br and I and at least 2 Å for each metal. Elements past Kr have def2's scalar-relativistic core potentials, and there is no other relativity, no spin–orbit coupling and no counterpoise correction. The second continuum is C-PCM, with 1.2 times the van der Waals radii (1.32 Å for H, and at least 2.4 Å for metals) and no surface tensions. The values in a vacuum are on the same structures. There most ions with two or more negative charges don't bind their last electrons, which only the basis holds in. CCSD(T) is a composite estimate of its basis limit in a vacuum, with ωB97M-V's solvation energy added: Hartree–Fock in quadruple zeta, MP2's correlation extrapolated from triple and quadruple zeta (both by PySCF), and Psi4's DLPNO-CCSD(T) less its local MP2 in triple zeta, with its normal cut-offs, but for a tight one on pairs and looser ones on triples. The bases are jun-cc-pV(n+d)Z for H, B to F and Al to Cl, cc-pwCVnZ for the d block, and aug-cc-pwCVnZ less its highest diffuse shell for the heavier p block, with core potentials from Cu on. The d block's outer cores and the heavier p block's d shells are correlated, and other cores are frozen. On 14 small reactions of ours, the local approximation was 0.014 eV (0.6% of their mean size) from canonical CCSD(T) on average, and at most 0.04 eV (3%), and bound every complex a little too weakly.", "charges_and_bond_orders": "Charges, Wiberg's bond orders (both in intrinsic atomic orbitals) and frontier levels are ωB97M-V's in SMD. Atoms are numbered by their lines in that point's own structure, and angles are in degrees.", "free_energies": "A free energy adds to each method's energy the zero-point and thermal terms of a rigid rotor and harmonic oscillator, with Grimme's free-rotor entropy for soft modes, at 1 mol/L. Each state is the lowest arrangement that was found for it, with no symmetry number or entropy of conformers, so values are for one bond. Changes of conformer and of hydrogen bonds, the moves of protons away from an intermediate's centre or within the reactants' and products' complexes, and a metal's uptake of water are all taken to be fast.", "barriers_and_rates": "The barrier is the largest rise in free energy along the path, from the separate reactants, their complex, or any intermediate that is reached before that rise's top. B3LYP-D4, with estimated thermal terms, judges which minima off the path are so reached. But where such a minimum seemed deep enough to raise the barrier, and its way in lay within about 30 kJ/mol of that top, ωB97M-V at 25 °C settles it for all methods. Every method's barrier is along the path that is lowest by ωB97M-V, which needn't be its own lowest. Rates are Eyring's, with no tunnelling or recrossing. The continuum is that of pure water at 25 °C at every temperature, which is a rough stand-in for a hot or concentrated bath, and its own entropy is counted in the energy. Bringing molecules together costs a gas's entropy here, so a barrier from the separate reactants probably grows too fast with temperature, by roughly 15 kJ/mol in 100 K, and these rates give no reliable activation energy."}, "known_errors": "These calculations missed their check against measurements, in every method. On 31 measured rates of molecules in water, ωB97M-V's barriers are 13 kJ/mol (17%) off on average, which is over a hundredfold in rate. It orders 49 of 53 clearly different pairs of molecules' rates rightly, but its differences are about as far off as the measured ones are large. Against 19 etch rates of Si, Ge and their compounds, each taken as one site's barrier, it's 27 kJ/mol (30%) off, and orders only 16 of 21 clear pairs rightly, so it doesn't predict selectivities. Its 22 activation energies are 30 kJ/mol (51%) too low on average. No molecule tested an oxidation, fluoride's attack on Si, or any bond of Si or Ge but Si–O, and nothing tested HfO₂, ZrO₂, a low-k film or any III–V compound but AlN. For Si–Si and Si–H bonds, ωB97M-V's barriers are 4 kJ/mol (5%) off on average against five etch rates of silicon, in baths with no oxidant. In our own tests, three new searches in place of the one, with an earlier and less thorough way of following them up, moved 102 barriers by 4 kJ/mol (6%) on average, 13 of them by over 10, and by at most 26. Converging and vibrating the structures again in a triple-zeta basis on every atom moved 21 smaller cases' barriers by 1.2 kJ/mol (1.4%) on average, and by at most 4. The forces leave out the grid's response. Adding it, on a finer grid, moved 34 structures' free energies by 0.3 kJ/mol on average (0.4% of a typical barrier), and by at most 3.", "separate_reactants": {"about": "The zero of every level is the cluster alone at 1 mol/L, and the etchant together with its waters at 1 mol/L, each in the continuum.", "cluster": {"centre": "Si8", "centre's_charge": 0.04, "centre's_neighbours": [{"atoms": "Si8–H21", "group": "H, which leaves", "length_ang": 1.489, "bond_order": 0.96, "charge": -0.08}, {"atoms": "Si8–Si4", "group": "SiH(Si)(Si)", "length_ang": 2.376, "bond_order": 0.98, "charge": 0.05, "angle_from_the_leaving_atom": 114}, {"atoms": "Si8–Si7", "group": "SiH₂(Si)", "length_ang": 2.353, "bond_order": 0.99, "charge": 0.24, "angle_from_the_leaving_atom": 114}, {"atoms": "Si8–Si9", "group": "SiH₂(Si)", "length_ang": 2.353, "bond_order": 0.99, "charge": 0.24, "angle_from_the_leaving_atom": 114}], "highest_filled_eV": -8.945, "lowest_empty_eV": 0.28}, "etchant_with_its_waters": {"molecules": "F⁻ + 3 H₂O", "highest_filled_eV": -11.043, "imaginary_modes_counted_as_real_per_cm": ["44i"]}}, "mechanism": "associative: the centre takes a new group, and the bond breaks afterwards", "lowest_path_found": [{"point": "the reactants' complex", "molecules": "Si₉H₁₄ + F⁻ + 3 H₂O", "free_energy_at_25_C_kJ_per_mol": {"ωB97M-V": 34.4, "PBE0-D3(BJ)": 35.3, "r²SCAN-D4": 33.5, "LC-ωPBE-D3(BJ)": 34.7, "ωB97M-V in C-PCM": 41.6}, "energy_without_thermal_terms_by_ωB97M-V_kJ_per_mol": -23.8, "centre": "Si8", "centre's_charge": 0.04, "centre's_neighbours": [{"atoms": "Si8–H9", "group": "H, which leaves", "length_ang": 1.486, "bond_order": 0.96, "charge": -0.08}, {"atoms": "Si8–Si4", "group": "SiH(Si)(Si)", "length_ang": 2.374, "bond_order": 0.97, "charge": 0.05, "angle_from_the_leaving_atom": 114}, {"atoms": "Si8–Si7", "group": "SiH₂(Si)", "length_ang": 2.351, "bond_order": 0.99, "charge": 0.24, "angle_from_the_leaving_atom": 114}, {"atoms": "Si8–Si10", "group": "SiH₂(Si)", "length_ang": 2.353, "bond_order": 0.99, "charge": 0.24, "angle_from_the_leaving_atom": 113}]}, {"point": "saddle 1", "what": "Between the two ends of its descents, Si8–F11 forms.", "unstable_mode_per_cm": "114i", "that_mode_mostly_changes": ["Si8–F11"], "free_energy_at_25_C_kJ_per_mol": {"ωB97M-V": 69.9, "PBE0-D3(BJ)": 75.7, "r²SCAN-D4": 70.7, "LC-ωPBE-D3(BJ)": 79.1, "ωB97M-V in C-PCM": 67.4}, "energy_without_thermal_terms_by_ωB97M-V_kJ_per_mol": 4.3, "centre": "Si8", "centre's_charge": 0.23, "centre's_neighbours": [{"atoms": "Si8–H9", "group": "H, which leaves", "length_ang": 1.483, "bond_order": 0.93, "charge": -0.11}, {"atoms": "Si8–Si4", "group": "SiH(Si)(Si)", "length_ang": 2.45, "bond_order": 0.86, "charge": -0.05, "angle_from_the_leaving_atom": 98}, {"atoms": "Si8–Si7", "group": "SiH₂(Si)", "length_ang": 2.348, "bond_order": 0.98, "charge": 0.24, "angle_from_the_leaving_atom": 122}, {"atoms": "Si8–Si10", "group": "SiH₂(Si)", "length_ang": 2.347, "bond_order": 0.98, "charge": 0.23, "angle_from_the_leaving_atom": 123}, {"atoms": "Si8–F11", "group": "F", "length_ang": 2.249, "bond_order": 0.14, "charge": -0.73, "hydrogen_bonds_accepted": 1, "angle_from_the_leaving_atom": 78}]}, {"point": "intermediate 1", "what": "an adduct", "molecules": "Si₉H₁₄F⁻ + 3 H₂O", "free_energy_at_25_C_kJ_per_mol": {"ωB97M-V": 51.8, "PBE0-D3(BJ)": 57.8, "r²SCAN-D4": 53.6, "LC-ωPBE-D3(BJ)": 64.9, "ωB97M-V in C-PCM": 48.8}, "energy_without_thermal_terms_by_ωB97M-V_kJ_per_mol": -12.8, "centre": "Si8", "centre's_charge": 0.37, "centre's_neighbours": [{"atoms": "Si8–H9", "group": "H, which leaves", "length_ang": 1.493, "bond_order": 0.9, "charge": -0.14}, {"atoms": "Si8–Si4", "group": "SiH(Si)(Si)", "length_ang": 2.375, "bond_order": 0.94, "charge": 0.02, "angle_from_the_leaving_atom": 125}, {"atoms": "Si8–Si7", "group": "SiH₂(Si)", "length_ang": 2.352, "bond_order": 0.96, "charge": 0.21, "angle_from_the_leaving_atom": 125}, {"atoms": "Si8–Si10", "group": "SiH₂(Si)", "length_ang": 2.472, "bond_order": 0.81, "charge": 0.07, "angle_from_the_leaving_atom": 92}, {"atoms": "Si8–F11", "group": "F", "length_ang": 1.93, "bond_order": 0.25, "charge": -0.68, "hydrogen_bonds_accepted": 1, "angle_from_the_leaving_atom": 86}]}, {"point": "saddle 2", "what": "Between the two ends of its descents, Si8–H9 breaks and H28 moves from O12 to H9.", "unstable_mode_per_cm": "891i", "that_mode_mostly_changes": ["O12–H28", "H9–H28"], "free_energy_at_25_C_kJ_per_mol": {"ωB97M-V": 138.4, "PBE0-D3(BJ)": 130.6, "r²SCAN-D4": 116.6, "LC-ωPBE-D3(BJ)": 147.2, "ωB97M-V in C-PCM": 137.1}, "energy_without_thermal_terms_by_ωB97M-V_kJ_per_mol": 89.3, "centre": "Si8", "centre's_charge": 0.58, "centre's_neighbours": [{"atoms": "Si8–H9", "group": "H₂, which leaves", "length_ang": 2.099, "bond_order": 0.17, "charge": -0.31}, {"atoms": "Si8–Si4", "group": "SiH(Si)(Si)", "length_ang": 2.357, "bond_order": 0.94, "charge": 0.03, "angle_from_the_leaving_atom": 73}, {"atoms": "Si8–Si7", "group": "SiH₂(Si)", "length_ang": 2.388, "bond_order": 0.87, "charge": 0.14, "angle_from_the_leaving_atom": 175}, {"atoms": "Si8–Si10", "group": "SiH₂(Si)", "length_ang": 2.346, "bond_order": 0.95, "charge": 0.21, "angle_from_the_leaving_atom": 80}, {"atoms": "Si8–F11", "group": "F", "length_ang": 1.663, "bond_order": 0.56, "charge": -0.58, "hydrogen_bonds_accepted": 1, "angle_from_the_leaving_atom": 81}], "other_changing_bonds": [{"atoms": "H9–H28", "length_ang": 1.002, "bond_order": 0.48}, {"atoms": "O12–H28", "length_ang": 1.256, "bond_order": 0.4}]}, {"point": "the products' complex", "molecules": "Si₉H₁₄OF⁻ + H₂ + 2 H₂O", "free_energy_at_25_C_kJ_per_mol": {"ωB97M-V": -8.5, "PBE0-D3(BJ)": 6.6, "r²SCAN-D4": -11.1, "LC-ωPBE-D3(BJ)": 9.7, "ωB97M-V in C-PCM": -16.5}, "energy_without_thermal_terms_by_ωB97M-V_kJ_per_mol": -52.3, "centre": "Si8", "centre's_charge": 0.82, "centre's_neighbours": [{"atoms": "Si8–H9", "group": "H₂, which leaves", "length_ang": 3.464, "bond_order": 0, "charge": -0.0}, {"atoms": "Si8–Si4", "group": "SiH(Si)(Si)", "length_ang": 2.389, "bond_order": 0.89, "charge": -0.01}, {"atoms": "Si8–Si7", "group": "SiH₂(Si)", "length_ang": 2.367, "bond_order": 0.91, "charge": 0.16}, {"atoms": "Si8–Si10", "group": "SiH₂(Si)", "length_ang": 2.502, "bond_order": 0.77, "charge": 0.01}, {"atoms": "Si8–F11", "group": "F", "length_ang": 1.821, "bond_order": 0.35, "charge": -0.64, "hydrogen_bonds_accepted": 1}, {"atoms": "Si8–O12", "group": "OH", "length_ang": 1.715, "bond_order": 0.67, "charge": -0.86, "hydrogen_bonds_accepted": 1}]}], "barrier": {"at_25_C_kJ_per_mol": {"ωB97M-V": 138.4, "PBE0-D3(BJ)": 130.6, "r²SCAN-D4": 116.6, "LC-ωPBE-D3(BJ)": 147.2, "ωB97M-V in C-PCM": 137.1}, "range_over_the_methods_kJ_per_mol": 30.6, "that_range_as_percent_of_ωB97M-V's_barrier": 22, "by_ωB97M-V_it_runs": "from the separate reactants to saddle 2", "its_parts_by_ωB97M-V_kJ_per_mol": {"energy_in_a_vacuum": 6.5, "the_continuum": 82.8, "zero_point_energy": -8.6, "thermal_enthalpy": -0.4, "minus_T_times_entropy": 58.2}, "the_same_rise_by_the_structures'_B3LYP-D4_kJ_per_mol": 150.2}, "rates": [{"celsius": 25, "barrier_by_ωB97M-V_kJ_per_mol": 138.4, "log10_of_the_rate_per_second_with_1_mol_per_L_of_etchant": {"ωB97M-V": -11.5, "PBE0-D3(BJ)": -10.1, "r²SCAN-D4": -7.6, "LC-ωPBE-D3(BJ)": -13.0, "ωB97M-V in C-PCM": -11.2}, "log10_of_the_dilute_rate_constant_from_the_separate_reactants_by_ωB97M-V_L_per_mol_s": -11.5}, {"celsius": 80, "barrier_by_ωB97M-V_kJ_per_mol": 149.0, "log10_of_the_rate_per_second_with_1_mol_per_L_of_etchant": {"ωB97M-V": -9.2, "PBE0-D3(BJ)": -8.0, "r²SCAN-D4": -6.0, "LC-ωPBE-D3(BJ)": -10.5, "ωB97M-V in C-PCM": -9.0}}], "net_reaction": {"about": "That bond's reaction with the neutral reagent, between separate molecules in the continuum with no explicit water, each at 1 mol/L but for water, which is pure. Against eight measured equilibria, ωB97M-V's net reactions are 28 kJ/mol (109%) too favourable for the four in which HF replaces a borate's OH, and 6 (47%) off on average for the rest. Against the NBS tables (Wagman et al., J. Phys. Chem. Ref. Data 11, Suppl. 2, 1982), ωB97M-V in SMD hydrates a lone HF 14 kJ/mol (43%) too weakly, and a water 4 kJ/mol (16%) too strongly, which by itself makes the side with HF too high.", "smiles": "F + [SiH2]1[SiH]2[SiH2][SiH]3[SiH2][SiH]1[SiH2][SiH]3[SiH2]2 >> F[Si]12[SiH2][SiH]3[SiH2][SiH]([SiH2][SiH]1[SiH2]3)[SiH2]2 + [H][H]", "free_energy_at_25_C_kJ_per_mol": {"ωB97M-V": -67.8, "PBE0-D3(BJ)": -58.8, "r²SCAN-D4": -73.8, "LC-ωPBE-D3(BJ)": -62.0, "CCSD(T)": -63.7, "ωB97M-V in C-PCM": -72.3}, "energy_without_thermal_terms_by_ωB97M-V_kJ_per_mol": -63.1}, "other_saddles_or_held_points": {"about": "These are the structures' own B3LYP-D4 energies, with no thermal terms, above the reactants' complex. None is on the paths above.", "list": [{"between": ["the reactants' complex", "an adduct"], "is_a_saddle": true, "energy_kJ_per_mol": 73.1, "changing_bonds_ang": ["Si–O 2.16", "F–H 1.14", "O–H 1.21", "O–H 1.11", "O–H 1.35"]}, {"between": ["intermediate 1", "an intermediate with the bond broken and a new group on the centre"], "is_a_saddle": false, "energy_kJ_per_mol": 116.8, "changing_bonds_ang": ["Si–H 3.02"]}, {"between": ["the products' complex", "an intermediate with the bond broken and a new group on the centre"], "is_a_saddle": true, "energy_kJ_per_mol": 128.1, "changing_bonds_ang": ["H–H 1.07", "O–H 1.20"]}, {"between": ["intermediate 1", "an adduct"], "is_a_saddle": true, "energy_kJ_per_mol": 131.6, "changing_bonds_ang": ["Si–F 2.00", "Si–O 1.84", "F–H 1.40", "O–H 1.49", "O–H 1.04", "O–H 1.29", "O–H 1.05", "O–H 1.14"]}]}, "starts_in_the_search": 25264, "series": ["Si–H on cages cut from silicon, in which what changes is the site", "Si–H on the dimer of a nine-atom cage cut from Si(100) and capped with H with each etchant"], "structures_ang": {"the separate cluster": ["Si 0.179 0.973 -2.211", "Si -1.474 -0.580 -1.582", "Si -2.588 0.202 0.332", "Si -0.836 0.200 1.903", "Si 0.384 2.157 1.434", "Si 1.636 1.467 -0.430", "Si 2.528 -0.532 0.420", "Si 0.584 -1.581 1.232", "Si -0.446 -2.489 -0.679", "H 0.963 0.425 -3.353", "H -0.476 2.228 -2.677", "H -2.379 -0.870 -2.729", "H -3.673 -0.747 0.709", "H -3.185 1.555 0.165", "H -1.294 0.101 3.315", "H 1.299 2.521 2.551", "H -0.507 3.316 1.160", "H 2.668 2.452 -0.860", "H 3.221 -1.360 -0.605", "H 3.495 -0.233 1.513", "H 0.843 -2.577 2.307", "H 0.540 -3.127 -1.593", "H -1.480 -3.500 -0.323"], "the reactants' complex": ["Si 3.631 -0.832 -0.831", "Si 2.557 0.578 -2.379", "Si 2.004 2.609 -1.338", "Si 0.476 1.878 0.296", "Si 1.832 0.999 2.006", "Si 2.349 -1.115 1.122", "Si 0.191 -1.851 0.557", "Si -0.596 -0.006 -0.671", "H -2.076 0.109 -0.728", "Si 0.397 -0.243 -2.792", "F -3.991 -0.707 1.666", "O -3.513 -2.777 0.185", "O -2.081 0.508 2.921", "O -4.785 1.144 0.031", "H 4.957 -0.256 -0.472", "H 3.875 -2.160 -1.462", "H 3.390 0.736 -3.604", "H 1.366 3.523 -2.327", "H 3.172 3.310 -0.739", "H -0.465 2.936 0.752", "H 3.032 1.846 2.248", "H 1.097 0.851 3.293", "H 3.059 -2.009 2.079", "H 0.178 -3.104 -0.244", "H -0.593 -2.076 1.802", "H -0.279 0.603 -3.816", "H 0.376 -1.654 -3.266", "H -3.173 -2.433 -0.654", "H -3.679 -1.966 0.745", "H -1.392 -0.148 3.097", "H -2.797 0.008 2.438", "H -4.477 0.430 0.657", "H -4.039 1.272 -0.573"], "saddle 1": ["Si -1.158 -2.889 -1.916", "Si -2.273 -1.190 -0.730", "Si -1.917 -1.505 1.564", "Si 0.402 -1.117 1.630", "Si 1.244 -3.236 1.054", "Si 1.099 -3.075 -1.278", "Si 2.144 -0.992 -1.578", "Si 1.004 0.469 -0.137", "H 1.713 1.455 0.714", "Si -1.142 0.851 -1.009", "F 1.656 2.021 -1.629", "O -1.195 2.337 2.755", "O 0.683 4.263 -0.984", "O 0.556 4.210 1.728", "H -1.238 -2.613 -3.380", "H -1.853 -4.189 -1.684", "H -3.705 -1.140 -1.147", "H -2.705 -0.493 2.326", "H -2.331 -2.850 2.055", "H 0.836 -0.739 3.011", "H 2.676 -3.415 1.437", "H 0.487 -4.385 1.630", "H 1.746 -4.189 -2.031", "H 2.106 -0.557 -3.001", "H 3.581 -1.120 -1.194", "H -1.873 1.891 -0.224", "H -1.133 1.304 -2.426", "H -1.748 2.032 2.021", "H -0.577 2.989 2.346", "H 1.058 3.367 -1.271", "H -0.193 4.321 -1.393", "H 0.594 4.223 0.735", "H 1.451 3.960 2.004"], "intermediate 1": ["Si -3.178 -1.507 1.500", "Si -1.022 -2.432 1.399", "Si -0.296 -2.374 -0.829", "Si -0.107 -0.059 -1.180", "Si -2.328 0.644 -1.511", "Si -3.157 0.697 0.684", "Si -1.496 1.920 1.823", "Si 0.465 1.118 0.803", "H 1.848 1.516 1.198", "Si 0.531 -0.887 2.248", "F 0.488 2.685 -0.323", "O 2.567 2.809 -1.935", "O 3.561 -1.715 -2.057", "O 3.987 0.725 -0.836", "H -3.659 -1.504 2.913", "H -4.150 -2.327 0.719", "H -1.037 -3.813 1.968", "H 1.027 -3.062 -0.937", "H -1.203 -3.023 -1.818", "H 0.735 0.279 -2.363", "H -2.388 2.006 -2.117", "H -3.112 -0.268 -2.393", "H -4.521 1.294 0.790", "H -1.564 1.630 3.285", "H -1.764 3.380 1.661", "H 1.851 -1.605 2.180", "H 0.297 -0.691 3.717", "H 1.754 2.796 -1.365", "H 2.255 2.567 -2.820", "H 2.795 -2.137 -1.639", "H 3.654 -0.846 -1.597", "H 3.483 1.469 -1.252", "H 3.684 0.716 0.085"], "saddle 2": ["Si 2.409 -2.218 1.225", "Si 0.117 -1.744 1.490", "Si -0.962 -2.167 -0.549", "Si 0.101 -0.610 -1.950", "Si 2.186 -1.558 -2.501", "Si 3.375 -1.011 -0.552", "Si 2.890 1.296 -0.455", "Si 0.504 1.203 -0.498", "H -1.576 0.953 -0.608", "Si 0.040 0.589 1.718", "F 0.075 2.731 -0.993", "O -3.429 1.859 0.310", "O -4.092 -0.326 1.750", "O -1.960 4.117 0.667", "H 3.113 -1.891 2.498", "H 2.607 -3.674 0.975", "H -0.433 -2.505 2.649", "H -2.434 -1.966 -0.446", "H -0.729 -3.563 -1.013", "H -0.713 -0.211 -3.131", "H 2.813 -0.901 -3.684", "H 2.116 -3.021 -2.774", "H 4.831 -1.330 -0.622", "H 3.525 1.917 -1.657", "H 3.487 1.951 0.745", "H 1.124 1.028 2.645", "H -1.246 1.104 2.248", "H -2.409 1.354 -0.219", "H -3.864 0.482 1.211", "H -3.682 -1.060 1.269", "H -4.040 1.961 -0.437", "H -2.555 3.327 0.560", "H -1.185 3.884 0.130"], "the products' complex": ["Si 0.701 -3.401 -1.026", "Si -0.561 -1.988 -2.411", "Si -2.615 -1.559 -1.366", "Si -1.896 -0.294 0.475", "Si -1.055 -1.892 1.984", "Si 1.048 -2.375 1.058", "Si 1.955 -0.225 0.718", "Si 0.056 1.006 0.022", "H -2.725 2.417 -1.486", "Si 0.321 0.189 -2.328", "F -0.134 1.645 1.716", "O 0.066 2.656 -0.444", "O 2.096 4.212 0.716", "O 1.686 2.926 3.217", "H 0.017 -4.714 -0.841", "H 2.019 -3.688 -1.663", "H -0.705 -2.605 -3.764", "H -3.493 -0.776 -2.283", "H -3.375 -2.777 -0.962", "H -3.003 0.487 1.104", "H -0.885 -1.309 3.346", "H -1.911 -3.106 2.128", "H 1.891 -3.252 1.923", "H 2.583 0.228 1.996", "H 3.048 -0.290 -0.295", "H 1.709 0.182 -2.898", "H -0.478 0.963 -3.341", "H 2.080 3.856 1.629", "H 1.383 3.704 0.269", "H 2.394 2.292 3.407", "H -3.334 2.288 -1.922", "H 0.102 2.799 -1.400", "H 1.013 2.403 2.723"]}, "run_times": ["search by a learned potential (OrbMol-v2) plus a model of solvation, 3 runs (33 atoms): 684 to 1,513 s each on 32 vCPUs (AMD EPYC, Intel Xeon).", "convergence of saddles, with the descents to their ends, by B3LYP-D4 in C-PCM water, in PySCF, 10 runs (33 atoms): 172 to 3,005 s each on 16 vCPUs (AMD EPYC, Intel Xeon).", "relaxation of the lowest candidates by B3LYP-D4 in C-PCM water, in PySCF, 7 runs (23 to 33 atoms): 46 to 1,024 s each on 16 vCPUs (AMD EPYC, Intel Xeon).", "vibrations by B3LYP-D4 in C-PCM water, in PySCF, 12 runs (23 to 33 atoms): 396 to 1,062 s each on 32 vCPUs (AMD EPYC, Intel Xeon).", "def2-TZVPD single points in PySCF, in four functionals in SMD water, and in ωB97M-V also in C-PCM and a vacuum, 7 runs (33 atoms): 974 to 1,457 s each on 8 vCPUs (AMD EPYC, Intel Xeon).", "search by a learned potential (OrbMol-v2) plus a model of solvation, 3 runs (10 to 23 atoms): 33 to 170 s each on 16 vCPUs (AMD EPYC, Intel Xeon).", "relaxation of the lowest candidates by B3LYP-D4 in C-PCM water, in PySCF, 3 runs (2 to 10 atoms): 12 to 149 s each on 4 vCPUs (AMD EPYC, Intel Xeon).", "vibrations by B3LYP-D4 in C-PCM water, in PySCF, 3 runs (2 to 10 atoms): 4 to 75 s each on 4 vCPUs (AMD EPYC, Intel Xeon).", "search by a learned potential (OrbMol-v2) plus a model of solvation, 2 runs (2 atoms): 11 to 13 s each on 4 vCPUs (AMD EPYC).", "def2-TZVPD single points in PySCF, in four functionals in SMD water, and in ωB97M-V also in C-PCM and a vacuum, 5 runs (2 to 23 atoms): 5 to 655 s each on 4 vCPUs (AMD EPYC, Intel Xeon)."]}